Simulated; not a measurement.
{"formula": "BaMn2P2", "space_group": "I4/mmm", "property": "band gap", "method": {"name": "HSE06, without phonons or spin–orbit coupling", "program": "dft", "known_error": "In our tests on 44 magnetic insulators of 3d metals, HSE06 missed the measured gap, mostly an edge of absorption, by 0.7 eV on average, and was usually too wide."}, "notes": ["HSE06's band edges were sought on its k-mesh, at points where the ground state's bands lie at or near their edges, and where its own levels pointed to a narrower gap. So a place that symmetry doesn't fix is usually taken from those bands, and is only rough.", "HSE06 can hold up moments and open a false gap in a compound that is really a metal, as many with one d electron or a mixed valence are.", "Coordinates of k are in the reciprocal axes of the conventional cell.", "The remaining notes are on the crystal's structure and ground state.", "r²SCAN can choose the wrong magnetic order, or give one to a crystal that really has none."], "values": {"band_gap_eV": 1.03, "gap_type": "indirect", "valence_top_at": "near k = (0.04, 0.04, 0)", "conduction_bottom_at": "zone-boundary point k = (0, 0, 1)", "least_direct_gap_eV": 1.22, "least_direct_gap_at": "near k = (0, 0, 0.67)"}, "structure": {"cell": {"a": 4.036, "c": 13.072}, "sites": [["Ba", "2a", 0, 0, 0], ["Mn", "4d", 0, 0.5, 0.25], ["P", "4e", 0, 0, 0.3545]], "relaxed_in": "r²SCAN", "starting_structure": "a calculated one from the Materials Project"}, "ground_state": {"method": "r²SCAN", "program": "dft", "energy_above_hull_meV_per_atom": 0, "band_gap_eV": 0.46, "magnetic_order": "antiferromagnetic"}, "run_times": {"this_property": ["HSE06 single point with band energies (5 atoms, 75 k-points, bands at 4 k-points, spin-polarised): 73 s on 16 vCPUs (Intel Xeon)."]}}